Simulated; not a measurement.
{"formula": "Mg2AgAu4Sn", "space_group": "R-3m", "property": "Mössbauer parameters", "of": {"nucleus": "119Sn"}, "method": {"name": "r²SCAN", "program": "dft", "known_error": "In our tests its isomer shifts missed 27 measured ones by 0.12 mm/s on average, and its splittings were typically a quarter off, and too large for tin(II)."}, "notes": ["The parameters are for atoms at rest. Velocities are for the γ ray of 23.87 keV. The splitting has the sign of eQVzz, for the excited level's tabulated quadrupole moment Q of −132 mb (Stone, IAEA, INDC(NDS)-0833, 2021).", "The isomer shift is against CaSnO₃ or SnO₂, from the density at the nucleus by a straight line that is fitted to the measured shifts of 27 sites. How well it ranks similar crystals hasn't been tested.", "Spin–orbit coupling is left out, which can move the gradients at and beside Au and Sn. In our tests it moved some heavy elements' by next to nothing, and Bi's in Bi₂Se₃ by over half."], "values": {"sites": {"Sn": {"isomer_shift_mm_per_s": 2.04, "quadrupole_splitting_mm_per_s": -0.1, "Vzz_1e21_V_per_m2": 1.16, "asymmetry": 0, "Vzz_axis": "along c (towards a neighbouring Au)"}}}, "structure": {"cell": {"a": 4.667, "c": 23.301}, "sites": [["Mg", "6c", 0, 0, 0.2549], ["Ag", "3a", 0, 0, 0], ["Au", "6c", 0, 0, 0.1224], ["Au", "6c", 0, 0, 0.3747], ["Sn", "3b", 0, 0, 0.5]], "relaxed_in": "r²SCAN", "starting_structure": "a calculated one from the Alexandria database"}, "ground_state": {"method": "r²SCAN", "program": "dft", "energy_above_hull_meV_per_atom": 59, "magnetic_order": "none"}, "notes_on_the_results": {"notes": ["By Löwdin's projections, Sn's valence shell holds 1.71 s and 3.38 p electrons, of which the p orbital along the axis of Vzz holds 1.12 electrons, and the two across it 1.13 each on average. These counts move charge from anions to cations, so they compare only between sites with like neighbours, and to about 0.03 electron. In our tests an imbalance of under 0.2 electron followed the gradient poorly. In a few test crystals an s electron was worth about +3.6 mm/s of shift, and a p electron −0.4."]}, "run_times": {"this_property": ["r²SCAN single point with electric field gradients, 2 runs (8 atoms): 8 s (1,372 k-points) and 15 s (2,916 k-points) on 16 vCPUs (AMD EPYC).", "r²SCAN single point (8 atoms, 784 k-points): 26 s on 4 vCPUs (AMD EPYC).", "Together these used 7.9 vCPU-minutes."]}}